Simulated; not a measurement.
{"formula": "C16H28N2NiO8", "space_group": "P-1", "property": "refractive index and optical absorption", "method": {"name": "r²SCAN+rVV10 by independent particles, moved to HSE06's gap, without excitons, local fields, phonons or spin–orbit coupling", "program": "dft", "known_error": "We have no test on magnets, and in our tests on 54 other crystals with direct gaps over 1.2 eV, it missed the refractive index measured below the gap by 3% on average."}, "notes": ["In a magnet one shift for all transitions is crude, and those within an ion's own shell, which colour many such crystals, are missing.", "The onsets share the error of HSE06's gap. In our tests on 44 magnetic insulators of 3d metals, HSE06 missed the measured gap, mostly an edge of absorption, by 0.7 eV on average, and was usually too wide.", "Coordinates of k are in the reciprocal axes of the conventional cell.", "The remaining notes are on the crystal's structure and ground state.", "Without a U, the gap in r²SCAN+rVV10 of a compound with moments on an open d shell can be several times too narrow.", "r²SCAN+rVV10 can choose the wrong magnetic order, or give one to a crystal that really has none."], "caution": "The crystal's structure or ground state is in some doubt; see the notes after the results.", "values": {"refractive_index_at_long_wavelengths": 1.6, "electronic_permittivity": 2.56, "refractive_index_at_589_nm": 1.61, "refractive_index_at_589_nm_by_polarisation": {"at 34° from b": 1.58, "at 22° from a": 1.6, "at 49° from c": 1.65}, "birefringence_at_long_wavelengths": 0.071, "birefringence_at_589_nm": 0.075, "abbe_number": 73, "onset_of_direct_absorption_at_1_per_μm_eV": 5.41, "onset_above_band_gap_eV": 1.18, "onset_of_direct_absorption_at_10_per_μm_eV": 6.62, "direct_absorption_at_589_nm_per_μm": 0, "efficiency_of_an_ideal_solar_cell_0.5_μm_thick_by_direct_absorption_percent": 0.0}, "structure": {"cell": {"a": 6.858, "b": 7.375, "c": 9, "alpha": 80.43, "beta": 69.6, "gamma": 87.06}, "sites": [["N", "2i", 0.0576, 0.107, 0.182], ["H", "2i", 0.0302, 0.3911, 0.1099], ["H", "2i", 0.0706, 0.4951, 0.6293], ["H", "2i", 0.1434, 0.7391, 0.1942], ["H", "2i", 0.1472, 0.7653, 0.6269], ["H", "2i", 0.1915, 0.053, 0.363], ["H", "2i", 0.2035, 0.9963, 0.6209], ["H", "2i", 0.2331, 0.332, 0.19], ["H", "2i", 0.2764, 0.7243, 0.3325], ["H", "2i", 0.2707, 0.4285, 0.4599], ["H", "2i", 0.355, 0.0166, 0.1709], ["H", "2i", 0.3805, 0.4328, 0.9015], ["H", "2i", 0.3988, 0.1978, 0.6356], ["H", "2i", 0.4075, 0.43, 0.6649], ["H", "2i", 0.4241, 0.1918, 0.9389], ["Ni", "1a", 0, 0, 0], ["C", "2i", 0.1494, 0.7936, 0.2981], ["C", "2i", 0.1514, 0.867, 0.7012], ["C", "2i", 0.154, 0.2926, 0.1132], ["C", "2i", 0.1669, 0.3804, 0.5819], ["C", "2i", 0.1966, 0.9966, 0.2566], ["C", "2i", 0.3074, 0.8113, 0.7865], ["C", "2i", 0.304, 0.3149, 0.6796], ["C", "2i", 0.3046, 0.2976, 0.9456], ["O", "2i", 0.0407, 0.2419, 0.5693], ["O", "2i", 0.185, 0.2684, 0.848], ["O", "2i", 0.2668, 0.864, 0.9231], ["O", "2i", 0.4637, 0.7249, 0.7189]], "relaxed_in": "r²SCAN+rVV10", "starting_structure": "a measured one from the Crystallography Open Database"}, "ground_state": {"method": "r²SCAN+rVV10", "program": "dft", "energy_above_hull_meV_per_atom": 195, "magnetic_order": "ferromagnetic", "kind_of_order_is_decided_in_this_method": false}, "notes_on_the_results": {"notes": ["Every transition is moved up by 2.32 eV, which makes the least direct gap 5.07 eV, as in HSE06. The band gap in HSE06 is 4.24 eV, and without a phonon or the flip of a spin nothing is absorbed between the two.", "The transition across r²SCAN+rVV10's least direct gap, at the zone-boundary point k = (0, 0.5, 0.5), is forbidden or nearly so: its Kane energy 2|p|²/m is under 0.01 eV. No transition at that point up to 3.0 eV higher has a mean Kane energy of 1 eV.", "Direct absorption that is under 1 per μm, but can still matter in a thick piece, begins at the least direct gap of 5.07 eV.", "Some polarisation reaches 1 per μm at 5.39 eV, and at 6.22 eV all of them do, a spread of 0.83 eV. The first polarisation lies at 32° from a and the last at 31° from a, 48° apart. In between, the strongest absorption falls back to 0.37 per μm, at 5.93 eV.", "Up to 12 eV, the mean ε₂, smoothed by 0.1 eV, has peaks of 0.33 at 6.7 eV, 0.59 at 7.5 eV, 0.74 at 8.4 eV and 1.4 at 9.0 eV.", "The remaining notes are on the crystal's structure and ground state.", "The magnetic order is undecided, since the lowest states are too close to rank with confidence."]}, "run_times": {"this_property": ["HSE06 single point with band energies (55 atoms, 18 k-points, bands at 6 k-points, spin-polarised): 1.7 min on 16 vCPUs (Intel Xeon).", "r²SCAN+rVV10 single point with independent-particle optics (55 atoms, 96 k-points, 205 bands, k·p interpolation between the k-points, spin-polarised): 3.1 min on 16 vCPUs (Intel Xeon).", "r²SCAN+rVV10 single point with independent-particle optics (55 atoms, 96 k-points, 1 k-point for the optics, 77 empty bands, spin-polarised): 73 s on 16 vCPUs (AMD EPYC).", "Together these used 96 vCPU-minutes."]}}